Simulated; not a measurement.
{"formula": "Ca2ZnAl3", "space_group": "Cm", "property": "plasma frequency and Fermi velocity", "method": {"name": "r²SCAN", "program": "The DFT code and BoltzTraP2 26.3.1", "known_error": "In our tests on 28 metals, its plasma frequencies missed the measured ones by 13% in the median and were mostly too high, most of all in the magnets Fe and FeSn, at 1.7 and 2.6 times the measured."}, "notes": ["BoltzTraP2 interpolated the bands from 1166 irreducible k-points. The sums over the Fermi surface are at 300 K, without spin–orbit coupling. The plasma frequency is Drude's, unscreened. All electrons are taken to have one mean free path λ, which isn't calculated. Correlations that make electrons heavier are left out."], "structure": {"cell": {"a": 10.722, "b": 4.548, "c": 7.443, "beta": 133.29}, "sites": [["Ca", "2a", 0, 0, 0], ["Ca", "2a", 0.095, 0, 0.5967], ["Zn", "2a", 0.3821, 0, 0.5723], ["Al", "2a", 0.3857, 0, 0.2001], ["Al", "2a", 0.7037, 0, 0.01], ["Al", "2a", 0.714, 0, 0.4002]], "relaxed_in": "r²SCAN", "starting_structure": "a calculated one from the Alexandria database"}, "values": {"plasma_frequency_eV": 3.69, "rms_fermi_velocity_1e5_m_per_s": 5.56, "resistivity_times_mean_free_path_1e-16_ohm_m2": 21.7, "lowest_plasma_frequency_eV": 3.27, "highest_plasma_frequency_eV": 4.24, "resistivity_times_mean_free_path_along_best_axis_1e-16_ohm_m2": 18.2, "resistivity_times_mean_free_path_along_worst_axis_1e-16_ohm_m2": 25.7}, "ground_state": {"method": "r²SCAN", "program": "dft", "energy_above_hull_meV_per_atom": 13, "magnetic_order": "none"}, "notes_on_the_results": {"notes": ["The plasma frequency is 4.24 eV along b, 3.48 at 7° from the normal to the ab plane and 3.27 at 7° from a, with a root mean square of 3.69. On their own k-mesh, these sums have 0.37 states per eV and atom at the Fermi level.", "The resistivity times λ is 18.2 × 10⁻¹⁶ Ω m² along b, 22.3 at 9° from the normal to the ab plane and 25.7 at 9° from a, with a harmonic mean of 21.7."]}, "run_times": {"this_property": ["r²SCAN single point with band energies (6 atoms, 360 k-points, bands at 163 k-points): 24 s on 4 vCPUs (AMD EPYC).", "r²SCAN single point with band energies, 4 runs (6 atoms, 360 k-points): from 9 s (bands at 1,166 k-points) to 14 s (bands at 320 k-points) on 16 vCPUs (AMD EPYC), summing to 46 s.", "BoltzTraP2, band interpolation and Boltzmann transport, 3 runs (6 atoms, 4 bands): from 7 s (163 irreducible k-points) to 11 s (1,166 irreducible k-points) on 4 vCPUs (AMD EPYC), summing to 25 s.", "Together these used 16 vCPU-minutes."]}}